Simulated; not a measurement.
{"property": "core-level binding energies and their shifts (XPS)", "surface": "bare amorphous InGaZnO₄", "species": "SiH2Cl2 (dichlorosilane), after a reaction on the surface. It is split into ClH2Si (bonded to the surface's O and Zn) and Cl (bonded to the surface's Ga). Within the adsorbate 1 Si–Cl bond opened. Within the slab 1 Ga–O bond opened.", "structure_from": "r²SCAN+rVV10 in our DFT code relaxed it, after a search with a learned potential. That search was for the whole adsorbate and met this product on the way, so other products may lie lower, and the barrier to it wasn't calculated. In that functional it lies at -2.95 eV from the clean slab and the free adsorbate.", "series": ["Core levels of the products of the adsorption of the chlorosilanes on bare amorphous InGaZnO₄, changing the number of Cl"], "slab": "The slab was cut from a glass that the learned potential PET-MAD-S 1.6 quenched from the melt, and that r²SCAN+rVV10 relaxed to zero stress. Its lower part is held, and carries three split water molecules. That potential placed the water, and annealed the slab, and r²SCAN+rVV10 then chose among several forms. Here its cell has 51 O, 12 Zn, 12 In, 12 Ga, 8 H, Si and 2 Cl in all, on 1.16 nm², which makes 0.86 of the added species per nm². This is one patch of 1.2 nm² of one glass, whose sites differ from each other and from other patches'.", "definition": "A binding energy is the energy that takes one electron out of that atom's core shell, with the other electrons relaxed and the nuclei held, as in the main line of an X-ray photoelectron spectrum (XPS). It counts from the clean face's vacuum level, with the substrate's own lines held where they are on the clean face, as spectra are aligned in practice. A measured spectrum counts from the sample's Fermi level, and so lies several eV lower, so it's the distances between the lines here, the substrate's included, that compare with one. A shift is this line less the other, so that a positive one is a higher binding energy. Its initial-state part is the change in the depth of the shell's Kohn–Sham level without a hole, and its final-state part is the rest, which is negative where the hole is better screened. Satellites, multiplets and vibrations are left out.", "method": "Plane-wave PAW DFT in VASP 6.6.1, in r²SCAN, HSE06 and PBEsol, all on that one structure, with a cutoff of 450 eV, real-space projectors, Gaussian smearing of 0.05 eV, the Γ point, and the Coulomb kernel cut off across the vacuum. The PAW files are O, Zn, In_d, Ga_d, H, Si_GW and Cl_GW. Each energy is the difference of two self-consistent total energies, with and without the hole (ΔSCF). The hole is spherical and has no spin, and the rest of the core is frozen. The runs have no spin. The electron leaves the slab. Our own classical correction turns the thin slab, with a hole in every cell, into a thick solid with one hole. It treats the hole as a charge in a layered dielectric (after Komsa and Pasquarello, Phys. Rev. Lett. 110, 095505, 2013), whose permittivity is the slab's own answer to a field in r²SCAN. With a hole the bands' fillings are held, with few or no empty bands, so VASP's warnings of too few bands and of their order are expected. The energy is minimised until a step gains under 3 meV, or for at most 16 steps (twice, if those still gain over 30), in PBEsol from the ground state's orbitals, and then in each other functional from the last one's. That aims at the state which grows out of the ground state, though where the hole pulls an empty level down, electrons can drift into it. Charges are Bader's, from critic2, and count the hole's own. They're only a rough guide to a shift, since a hole makes its atom's basin swell, and the border between two atoms of one element moves easily. So a species' gain of Bader electrons overstates what the hole draws from the slab, most of all where its atom is bonded to the surface. A bond here is a distance within about 0.4 Å of the sum of two covalent radii. For H that is 0.3 Å, so a line's fragment may be named without an H that bridges to the surface.", "scale": "The calculation gives only differences, so each functional is made to match one measured line of each element, which no shift depends on: Si 2p3/2 at 107.1 eV in SiH4 gas (our estimate from the 107.3 eV that Ozaki et al., 2016 give for Si 2p, which we take for the doublet's centre); Cl 2p3/2 at 207.39 eV in HCl gas (as given by Beach, 1985); Zn 2p3/2 at 1021.8 eV from the Fermi level in zinc (as given by the X-Ray Data Booklet), with HSE06 made to match r²SCAN on ZnMe2 gas instead; O 1s at 539.9 eV in H2O gas (as given by Ozaki et al., 2016); Ga 2p3/2 at 1116.4 eV from the Fermi level in gallium (as given by the X-Ray Data Booklet), with HSE06 made to match r²SCAN on GaMe3 gas instead; In 3d5/2 at 443.9 eV from the Fermi level in indium (as given by the X-Ray Data Booklet), with HSE06 made to match r²SCAN on InMe3 gas instead. ", "known_errors": "Our lab check was on OH, water and small molecules on oxides, half of them on TiO₂. r²SCAN missed 14 measured shifts between two lines of one element in one sample by 0.30 eV on average, or 11% of their mean size (HSE06 by 0.31 eV and PBEsol by 0.29 eV), and by 1.1 at most, and had the right sign in 14 of the 14 of 0.2 eV or more. It missed 4 distances between lines of unlike elements by 0.34 eV on average, or 0.16% (HSE06 by 0.26 eV and PBEsol by 0.53 eV), and by 0.5 at most. That met our own marks. It had no case like this one, with such a species on this sort of substrate, so these values' errors may be larger. The scale of Zn, Ga and In is set in a metallic crystal, and carries over to other materials less well. On such scales r²SCAN's binding energies of gases were off from measurements by -0.1 to +0.1 eV for Sn, -1.2 to -0.3 eV for Ti, -1.1 to -0.3 eV for Cr, +0.3 to +0.4 eV for Fe and +0.2 to +0.9 eV for Co (at most 0.3%), and no other element was tested. A distance between such a line and another element's has that error too, and shifts between like compounds should be surer. On the molecules by which we chose the PAW files, r²SCAN's shifts differed on average from those of all-electron PySCF, whose whole core relaxes, by 0.18 eV for Si (7%; 6 molecules; 0.11 eV in the final-state part alone), 0.09 eV for Cl (3%; 7 molecules; 0.03 eV in the final-state part alone), 0.14 eV for Zn (6%; 3 molecules; 0.29 eV in the final-state part alone), 0.03 eV for O (2%; 8 molecules; 0.05 eV in the final-state part alone), 0.04 eV for Ga (2%; 4 molecules; 0.29 eV in the final-state part alone) and 0.04 eV for In (2%; 3 molecules; 0.08 eV in the final-state part alone). In tests on a few insulators and semiconductors, a line moved by 0.03 eV on average and 0.16 at most with the holes twice as far apart, at the same coverage (21 holes, in PBEsol); by 0.03 eV on average and 0.10 at most with a thicker slab (9 holes, in PBEsol); by 0.01 eV on average and 0.08 at most with a finer k-mesh (15 holes, in PBEsol); by 0.03 eV on average and 0.13 at most with a cutoff of 600 eV and exact projectors (9 holes, in r²SCAN). Between our thin slabs of one compound, the distance of the substrate's own lines from each other varies by up to about 0.4 eV (0.7 in SrTiO₃). No shift of a surface species from a free molecule was checked against measurements, and such a one also has the error of the face's vacuum level. The lines are for this coverage, and include the field of the species in the other cells. In three PBEsol tests outside metals, a quarter of the coverage moved a line by 0.14 to 0.37 eV, or 14 to 27% of the species' change to the vacuum level. A line also depends on its structure: bonds 0.02 Å shorter moved one molecule's Hf 4f by 0.22 eV.", "substrate": {"about": "Its own lines are of a hole on one atom near the clean slab's middle, which is only 5 Å under its outermost atoms, moved by their initial-state shifts to the mean of that element's atoms there.", "binding_energy_eV": {"In 3d5/2": {"r²SCAN": 450.38, "HSE06": 450.5, "PBEsol": 450.19}, "Ga 2p3/2": {"r²SCAN": 1123.01, "HSE06": 1123.15, "PBEsol": 1122.76}, "Zn 2p3/2": {"r²SCAN": 1027.16, "HSE06": 1027.3, "PBEsol": 1027.0}, "O 1s": {"r²SCAN": 536.04, "HSE06": 536.05, "PBEsol": 536.09}}, "standard_deviation_of_those_atoms'_levels_in_r²SCAN_eV": {"In": 0.25, "Ga": 0.2, "Zn": 0.23, "O": 0.27}, "electronic_permittivity_in_the_slab's_middle_in_r²SCAN": 4.1, "change_of_the_vacuum_level_from_the_clean_face's_in_r²SCAN_eV": -0.37}, "lines": [{"line": "Si 2p3/2", "atom": "Si1", "which_is": "Si in ClH2Si, bonded to 2 H and Cl, and to O of the surface", "atoms_like_it_with_itself": 1, "bond_lengths_ang": {"H": [1.47, 1.47], "Cl": [2.18], "surface O": [1.59]}, "height_over_the_clean_face's_outermost_heavy_atom_ang": 1.5, "binding_energy_eV": {"r²SCAN": 108.05, "HSE06": 108.18, "PBEsol": 107.86}, "shifts": [{"from": "free SiH2Cl2's Si bonded to 2 H and 2 Cl", "eV": {"r²SCAN": -0.8, "HSE06": -0.71, "PBEsol": -0.88}, "initial-state_part_in_r²SCAN_eV": 0.18, "final-state_part_in_r²SCAN_eV": -0.98}], "in_r²SCAN": {"bader_charge_without_and_with_the_hole_e": [2.81, 2.27], "species'_gain_of_bader_electrons_with_the_hole": 0.34, "correction_for_the_hole's_images_already_included_eV": 3.05}}, {"line": "Cl 2p3/2", "atom": "Cl2", "which_is": "Cl, bonded to Ga of the surface", "atoms_like_it_with_itself": 1, "bond_lengths_ang": {"surface Ga": [2.14]}, "height_over_the_clean_face's_outermost_heavy_atom_ang": -0.1, "binding_energy_eV": {"r²SCAN": 204.73, "HSE06": 204.78, "PBEsol": 204.67}, "shifts": [{"from": "free SiH2Cl2's Cl bonded to Si", "eV": {"r²SCAN": -1.72, "HSE06": -1.66, "PBEsol": -1.79}, "initial-state_part_in_r²SCAN_eV": -0.19, "final-state_part_in_r²SCAN_eV": -1.53}], "in_r²SCAN": {"bader_charge_without_and_with_the_hole_e": [-0.58, 0.12], "species'_gain_of_bader_electrons_with_the_hole": 0.27, "correction_for_the_hole's_images_already_included_eV": 2.76}}, {"line": "Cl 2p3/2", "atom": "Cl3", "which_is": "Cl in ClH2Si, bonded to Si, and to Zn of the surface", "atoms_like_it_with_itself": 1, "bond_lengths_ang": {"Si": [2.18], "surface Zn": [2.48]}, "height_over_the_clean_face's_outermost_heavy_atom_ang": 0.6, "binding_energy_eV": {"r²SCAN": 206.15, "HSE06": 206.2, "PBEsol": 206.01}, "shifts": [{"from": "free SiH2Cl2's Cl bonded to Si", "eV": {"r²SCAN": -0.3, "HSE06": -0.24, "PBEsol": -0.44}, "initial-state_part_in_r²SCAN_eV": 1.19, "final-state_part_in_r²SCAN_eV": -1.49}], "in_r²SCAN": {"bader_charge_without_and_with_the_hole_e": [-0.74, -0.01], "species'_gain_of_bader_electrons_with_the_hole": 0.19, "correction_for_the_hole's_images_already_included_eV": 2.94}}, {"line": "Zn 2p3/2", "atom": "Zn4", "which_is": "surface Zn bonded to 3 O, and to Cl of the species", "atoms_like_it_with_itself": 1, "bond_lengths_ang": {"O": [1.9, 1.9, 1.98], "species Cl": [2.48]}, "height_over_the_clean_face's_outermost_heavy_atom_ang": -1.7, "binding_energy_eV": {"r²SCAN": 1027.67, "HSE06": 1027.82, "PBEsol": 1027.51}, "shifts": [{"from": "the substrate's own line", "eV": {"r²SCAN": 0.51, "HSE06": 0.52, "PBEsol": 0.51}, "initial-state_part_in_r²SCAN_eV": 0.42, "final-state_part_in_r²SCAN_eV": 0.09}], "in_r²SCAN": {"bader_charge_without_and_with_the_hole_e": [1.29, 1.87], "correction_for_the_hole's_images_already_included_eV": 2.63}}, {"line": "O 1s", "atom": "O5", "which_is": "surface O bonded to Ga, and to Si of the species", "atoms_like_it_with_itself": 1, "bond_lengths_ang": {"Ga": [1.81], "species Si": [1.59]}, "height_over_the_clean_face's_outermost_heavy_atom_ang": 0.5, "binding_energy_eV": {"r²SCAN": 537.3, "HSE06": 537.31, "PBEsol": 537.31}, "shifts": [{"from": "the substrate's own line", "eV": {"r²SCAN": 1.27, "HSE06": 1.26, "PBEsol": 1.22}, "initial-state_part_in_r²SCAN_eV": 0.16, "final-state_part_in_r²SCAN_eV": 1.11}], "in_r²SCAN": {"bader_charge_without_and_with_the_hole_e": [-1.47, -0.84], "correction_for_the_hole's_images_already_included_eV": 2.92}}, {"line": "Ga 2p3/2", "atom": "Ga6", "which_is": "surface Ga bonded to 3 O, and to Cl of the species", "atoms_like_it_with_itself": 1, "bond_lengths_ang": {"O": [1.81, 1.85, 1.88], "species Cl": [2.14]}, "height_over_the_clean_face's_outermost_heavy_atom_ang": -1.9, "binding_energy_eV": {"r²SCAN": 1123.33, "HSE06": 1123.45, "PBEsol": 1123.08}, "shifts": [{"from": "the substrate's own line", "eV": {"r²SCAN": 0.32, "HSE06": 0.3, "PBEsol": 0.33}, "initial-state_part_in_r²SCAN_eV": 0.14, "final-state_part_in_r²SCAN_eV": 0.18}], "in_r²SCAN": {"bader_charge_without_and_with_the_hole_e": [1.79, 2.16], "correction_for_the_hole's_images_already_included_eV": 2.62}}], "agreement_of_the_functionals": {"shifts_whose_sign_they_agree_on": 6, "shifts_whose_sign_they_disagree_on": 0, "their_mean_span": "0.10 eV, or 12% of the shifts' mean size"}, "clean_face's_top_atoms'_binding_energies_in_r²SCAN_eV": ["Ga bonded to 4 O, 2.5 Å deep: 1122.68", "Ga bonded to 4 O, 1.2 Å deep: 1123.17", "Zn bonded to 3 O, 3.0 Å deep: 1027.48", "Zn bonded to 3 O, 1.9 Å deep: 1028.13", "O bonded to Ga and In, 0.0 Å deep: 535.19", "O bonded to 2 Ga and Zn, 3.1 Å deep: 536.43", "O bonded to Zn and 2 Ga, 0.9 Å deep: 537.14", "O bonded to Ga, Zn and In, 2.0 Å deep: 536.06", "O bonded to Ga, Zn and In, 2.1 Å deep: 536.50", "O bonded to 3 Ga, 2.8 Å deep: 535.98", "O bonded to 3 Ga, 1.5 Å deep: 537.15", "O bonded to 2 Ga, 0.4 Å deep: 535.70"], "structure": {"about": "In Å, with z along the outward normal. The atoms with lines are numbered, and the rest of the species and the slab's nearest atoms follow.", "cell_ang": [[10.829, 0.0, 0.0], [0.318, 10.751, 0.0], [0.0, 0.0, 24.0]], "atoms": ["Si1 0.00 0.00 0.00", "Cl2 -3.09 1.09 -1.65", "Cl3 0.98 1.68 -0.98", "Zn4 0.76 2.62 -3.27", "O5 -0.58 -1.03 -1.06", "Ga6 -1.93 0.96 -3.44", "H -1.04 0.65 0.81", "H 1.14 -0.51 0.79", "O -1.04 2.47 -3.88", "Ga 0.03 -1.52 -2.69", "O -2.93 0.37 -4.88", "O -0.72 -0.41 -3.88", "O 1.13 4.46 -3.50", "O 2.06 1.36 -4.05", "Ga -1.54 -0.64 -5.72", "O 1.90 -1.42 -2.55", "Ga 1.60 1.12 -5.83", "Zn -4.78 0.30 -4.57", "O 0.61 7.42 -3.04", "In 2.39 4.60 -5.23", "O 1.69 2.89 -6.36", "In -1.86 3.79 -5.29", "Ga 0.00 5.88 -3.84", "O 4.74 0.54 -3.21", "Zn 4.12 2.22 -3.85", "Zn 3.05 -0.14 -3.11", "O 3.94 4.05 -3.86"]}, "run_times": ["the ground state of a slab in VASP, in PBEsol and then r²SCAN and then HSE06, with its answer to a field (98 atoms): 1,223 s on 16 vCPUs (Intel Xeon).", "a core hole of a slab in VASP, in PBEsol and then r²SCAN and then HSE06, 6 runs (98 atoms): 645 to 1,327 s each on 16 vCPUs (AMD EPYC, Intel Xeon)."]}